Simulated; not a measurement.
{"formula": "Zr3CuAl3Si2", "space_group": "P-62m", "property": "relaxed structure and formation energy", "method": {"name": "r²SCAN", "program": "dft", "known_error": "On alloys and other crystals with few anions or none in our tests, it missed measured formation enthalpies by 0.05 eV per atom and volumes by 1.5% on average. Its competing phases and elements may have used any of our builds. Put on one zero, their energies agreed within 0.13 meV per atom in nine of ten, but about one magnetic run in fifty ended in another state."}, "notes": ["A learned potential took the relaxation's first steps, and DFT finished it. No distortion of lower symmetry was looked for, except any that an order of spins or orbitals brings, so the crystal may be unstable against one.", "The hull is built from a list of measured and predicted phases of these elements, in the same method. Most of those were relaxed by a learned potential and then loosely by DFT, which in a few left the potential's cell as it was.", "In our tests the cohesive energies of 22 transition metals missed by 0.4 eV per atom on average, and a compound carries its elements' errors in proportion.", "The states at the Fermi level are averaged over about 0.1 eV.", "The formation energy is relative to ω-Zr (lower in r²SCAN than its usual form), fcc Cu, fcc Al and diamond Si.", "Our list of phases has no other structure of this formula, so none was compared."], "values": {"formation_energy_eV_per_atom": -0.674, "energy_above_hull_meV_per_atom": 30, "cohesive_energy_eV_per_atom": 5.24, "band_gap_eV": 0.0, "states_at_fermi_level_per_eV_per_atom": 0.23, "unenhanced_sommerfeld_coefficient_mJ_per_K2_per_mol_of_atoms": 0.53, "density_g_per_cm3": 5.28, "volume_Å3_per_atom": 16.56, "magnetic_order": "none", "dimensions_of_bonding": 3, "is_polar": false, "nearest_neighbours_Å": {"Cu–Al": 2.52, "Al–Si": 2.58, "Zr–Cu": 2.65}, "neighbours": {"Zr": "1 Cu at 2.65 Å, 4 Si at 2.81 Å, 6 Al (4 at 3.00 and 2 at 3.07 Å) and 4 Zr at 3.59 Å", "Cu": "6 Al at 2.52 Å and 3 Zr at 2.65 Å", "Al": "2 Cu at 2.52 Å, 2 Si at 2.58 Å, 2 Al at 2.89 Å and 6 Zr (4 at 3.00 and 2 at 3.07 Å)", "Si": "3 Al at 2.58 Å and 6 Zr at 2.81 Å"}, "shortest_distances_of_other_pairs_Å": {"Cu–Cu": 3.79, "Si–Si": 3.79}, "lowest_mixture_of_other_formulas": [{"formula": "ZrSi", "space_group": "Cmcm", "share_of_atoms": 0.444, "formation_energy_eV_per_atom": -0.98, "structure_is_from": "the Materials Project"}, {"formula": "ZrCu6Al6", "space_group": "Immm", "share_of_atoms": 0.241, "formation_energy_eV_per_atom": -0.373, "structure_is_from": "Alexandria"}, {"formula": "ZrAl2", "space_group": "P6_3/mmc", "share_of_atoms": 0.167, "formation_energy_eV_per_atom": -0.607, "structure_is_from": "the Materials Project"}, {"formula": "ZrAl3", "space_group": "I4/mmm", "share_of_atoms": 0.148, "formation_energy_eV_per_atom": -0.525, "structure_is_from": "the Materials Project"}], "energy_above_that_mixture_meV_per_atom": 30}, "structure": {"cell": {"a": 6.74, "c": 3.789}, "sites": [["Zr", "3f", 0.3938, 0, 0], ["Cu", "1a", 0, 0, 0], ["Al", "3g", 0.7524, 0, 0.5], ["Si", "2d", "1/3", "2/3", 0.5]], "relaxed_in": "r²SCAN", "before_relaxation": {"source": "a calculated one from the Alexandria database", "space_group": "P-62m", "cell": {"a": 6.784, "c": 3.794}, "sites": [["Zr", "3f", 0.3941, 0, 0], ["Cu", "1a", 0, 0, 0], ["Al", "3g", 0.751, 0, 0.5], ["Si", "2d", "1/3", "2/3", 0.5]]}}, "notes_on_the_results": {"notes": ["No lower state came from starting with parallel spins.", "It has no gap, as the valence and conduction bands overlap, by at least 0.43 eV."]}, "run_times": {"relaxation_and_ground_state": ["The learned potential PET-MAD, first guess at the structure, which DFT may not use (9 atoms): 12 s on 4 vCPUs (Intel Xeon).", "r²SCAN single point, 5 runs (9 atoms): from 11 s (243 k-points, light settings) to 24 s (832 k-points) on 4 vCPUs (Intel Xeon), summing to 96 s.", "r²SCAN relaxation (9 atoms, 360 k-points, 6 steps): 27 s on 4 vCPUs (Intel Xeon).", "r²SCAN single point with band energies, 2 runs (9 atoms, 396 k-points): 8 s (bands at 144 k-points) and 15 s (bands at 400 k-points) on 16 vCPUs (Intel Xeon).", "r²SCAN single point with band energies, 2 runs (9 atoms, 396 k-points): 12 s (bands at 14 k-points) and 14 s (bands at 27 k-points) on 4 vCPUs (Intel Xeon).", "Together these used 17 vCPU-minutes."]}}